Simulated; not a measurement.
{"formula": "Y7NiS5", "space_group": "Cmcm", "property": "electric field gradients and quadrupole couplings", "method": {"name": "r²SCAN", "program": "our DFT code", "known_error": "In our tests on 74 crystals, 83 quadrupole couplings of various elements lay typically 10% from the measured ones, and within 25% four times in five, though small ones can be far off."}, "notes": ["The gradients are for atoms at rest. Vzz is the tensor's principal value of largest size. A coupling is the size of eQVzz/h, for the isotope's tabulated quadrupole moment Q (Stone, IAEA, INDC(NDS)-0833, 2021). A site's number counts its element's sites in the structure's order.", "The gradient at Ni is less sure than the known error says. In our repeats of gradients over 0.3 × 10²¹ V/m² that passed our other checks, our DFT code's and VASP's sizes differed by over a quarter at 17 of 48 sites of Ni and 12 of 44 of Ir, against 4% of all others."], "caution": "Some of these results are doubtful; see the notes after them.", "structure": {"cell": {"a": 3.839, "b": 12.854, "c": 23.487}, "sites": [["Y", "4c", 0, 0.4591, 0.25], ["Y", "8f", 0, 0.0893, 0.6115], ["Y", "8f", 0, 0.194, 0.1791], ["Y", "8f", 0, 0.3618, 0.5369], ["Ni", "4c", 0, 0.8019, 0.25], ["S", "4a", 0, 0, 0], ["S", "8f", 0, 0.2761, 0.071], ["S", "8f", 0, 0.4488, 0.6418]], "relaxed_in": "r²SCAN", "starting_structure": "a calculated one from the Alexandria database"}, "values": {"sites": {"Y1": {"Vzz_1e21_V_per_m2": -1.26, "asymmetry": 0.04}, "Y2": {"Vzz_1e21_V_per_m2": 1.04, "asymmetry": 0.22}, "Y3": {"Vzz_1e21_V_per_m2": -3.56, "asymmetry": 0.91}, "Y4": {"Vzz_1e21_V_per_m2": -0.98, "asymmetry": 0.31}, "Ni": {"Vzz_1e21_V_per_m2": -4.95, "asymmetry": 0.93, "isotope": "61Ni", "quadrupole_coupling_size_MHz": 19.4, "highest_NQR_line_MHz": 11.0}, "S1": {"Vzz_1e21_V_per_m2": 1.34, "asymmetry": 0.42, "Vzz_axis": "towards a neighbouring Y", "isotope": "33S", "quadrupole_coupling_size_MHz": 2.25, "highest_NQR_line_MHz": 1.16}, "S2": {"Vzz_1e21_V_per_m2": 0.4, "asymmetry": 0.21, "Vzz_axis": "at 55° to its shortest bond (to Y)", "isotope": "33S", "quadrupole_coupling_size_MHz": 0.676, "highest_NQR_line_MHz": 0.34}, "S3": {"Vzz_1e21_V_per_m2": -0.44, "asymmetry": 0.0, "Vzz_axis": "at 39° to its shortest bond (to Y)", "isotope": "33S", "quadrupole_coupling_size_MHz": 0.74, "highest_NQR_line_MHz": 0.37}}}, "ground_state": {"method": "r²SCAN", "program": "our DFT code", "energy_above_hull_meV_per_atom": 11, "magnetic_order": "none"}, "notes_on_the_results": {"notes": ["At S1, a coarser mesh of k-points changes the gradient by 7%.", "At S2, a coarser mesh of k-points changes the gradient by 7%.", "By Löwdin's projections, S1's p orbital along the axis of Vzz holds 1.58 electrons, and the two across it 1.58 each on average; S2's p orbital along the axis of Vzz holds 1.56 electrons, and the two across it 1.58 each on average; S3's p orbital along the axis of Vzz holds 1.58 electrons, and the two across it 1.57 each on average. These counts move charge from anions to cations, so they compare only between sites with like neighbours, and to about 0.03 electron. In our tests an imbalance of under 0.2 electron followed the gradient poorly.", "At Y1, Y2, Y3, Y4 and Ni, a coarser mesh of k-points may change the gradient by up to a quarter, or by 0.04 × 10²¹ V/m² where it is small.", "Where the asymmetry is near 1, Vzz's sign and axis say little."]}, "run_times": {"this_property": ["Our DFT code, r²SCAN single point with electric field gradients, 2 runs (26 atoms): 21 s (216 k-points) and 35 s (96 k-points) on 16 vCPUs.", "Our DFT code, r²SCAN single point (26 atoms, 216 k-points): 28 s on 16 vCPUs (AMD EPYC).", "Together these used 22 vCPU-minutes."]}}